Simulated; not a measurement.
{"formula": "CaPt3O6", "space_group": "Cmmm", "property": "point defect", "of": {"defect": "F on O's site", "site": ["O", "4j", 0, 0.1625, 0.5]}, "method": {"name": "r²SCAN supercell at one k-point, searched from several starting structures in PBEsol, corrected for its size, and set against HSE06's band edges", "program": "VASP 6.6.1, with our DFT code for the band edges and the permittivity, and pydefect 0.10.1 for the correction"}, "notes": ["F₂ and O₂ are taken as no richer than at 1000 K and 1 bar, and all else is at 0 K.", "Only the nearest neighbours are listed, so longer bonds may be left out."], "caution": "Some of these results are doubtful; see the notes after them.", "structure": {"cell": {"a": 7.228, "b": 10.181, "c": 3.228}, "sites": [["Ca", "2a", 0, 0, 0], ["Pt", "2b", 0.5, 0, 0], ["Pt", "4f", 0.25, 0.25, 0.5], ["O", "4j", 0, 0.1625, 0.5], ["O", "8p", 0.2059, 0.3699, 0]], "relaxed_in": "r²SCAN", "starting_structure": "a calculated one, made by putting other elements into a structure from the Materials Project or the Crystallography Open Database and relaxing it with the learned potential PET-OMat"}, "values": {"host_band_gap_eV": 1.11, "stable_charges": [1, 0], "further_charges_may_be_stable": true, "transition_levels": [{"charges": "+1/0", "above_valence_band_eV": null, "below_conduction_band_eV": null}], "formation_energy_with_fermi_level_at_valence_band_top_eV": {"+1": 1.55, "0": null}, "formation_energy_with_fermi_level_in_mid_gap_eV": 2.1, "growth_for_these_energies": {"favours_the_defect": "most", "chemical_potentials_from_elements_at_0_K_eV": {"F": -3.46, "O": -1.1}, "in_equilibrium_with": ["O₂ gas at 1000 K and 1 bar", "elemental Pt", "solid CaF₂ from the Materials Project"]}}, "ground_state": {"method": "r²SCAN", "program": "our DFT code", "energy_above_hull_meV_per_atom": 0, "magnetic_order": "none"}, "notes_on_the_results": {"notes": ["Charges from +1 to −1 were calculated, in a supercell of 80 atoms whose images lie 9.7 Å apart. There, at one mean-value k-point, away from Γ, VASP relaxed eleven defect structures with PBEsol, and then, with r²SCAN, the best at each charge that the defect held. A relaxation stops, often at its first step in the second functional, once it is predicted to gain under 4 meV more in the first or 8 meV in the second, and that gain is counted. One that runs out of steps may have up to 50 meV left. The size correction (after Kumagai and Oba) uses a static permittivity of 11.8 to 18.0 by axis, from our DFT code's perturbation theory with r²SCAN. That functional gives this crystal a direct gap of only 0.31 eV, so the permittivity is a rough one, from a coarse k-mesh that avoids the points of high symmetry. Of two sites it is on the one that is lowest at a charge of +1, by 0.99 eV in PBEsol. Its other charges were started only there, and on another site its levels may differ.", "Aligned by the mean electrostatic potential, HSE06's valence-band top lies 0.46 eV below r²SCAN's, and its conduction-band bottom 0.39 eV above r²SCAN's, whose gap is 0.26 eV with the supercell's settings. These values leave out spin–orbit coupling, which narrows the ground state's gap by 0.04 eV. Unless it is said below, a deep level stays put while those edges move, so its depth changes by that edge's shift.", "The level (+1/0) isn't settled: at a charge of 0, no state was found that holds its electron, but with a calculated band mass of 2.9 free-electron masses that would be bound too tightly for a hydrogen-like model. It isn't known whether the defect can turn negative.", "At a charge of +1, it has 2 Pt at 2.11 Å and 2 Ca at 2.39 Å, where O had 2 Pt at 2.01 Å and 2 Ca at 2.31 Å.", "At a charge of −1 the extra electrons spread widely from each of the search's usual starting structures that settled in PBEsol, whose conduction band lies too low. So four distorted starting structures were relaxed again at a k-point where that band lies 0.21 eV higher. None gave a settled structure with those electrons localised in the gap. A DX centre isn't ruled out.", "These further numbers aren't settled. With a calculated band mass of 2.9 free-electron masses, a hydrogen-like model would bind the electron at a charge of 0 by roughly 0.2 eV, though it doesn't hold for so tight an orbit.", "These numbers aren't settled, and are only for information. With the Fermi level at the valence-band top, the formation energy came out at 2.48 eV or less at a charge of 0. A bound isn't a run's energy, but that of the next charge with a weakly bound carrier added.", "The remaining notes are on the crystal's structure and ground state.", "In r²SCAN, a gap as narrow as this crystal's is often half the real one, or less."], "on_the_method": {"known_error": "Twenty donors' levels were 0.15 eV from measured ones on average, but the seven deeper than 0.1 eV were 0.4 off and the worst 1.4; formation energies were 0.5 eV off for Schottky and Frenkel pairs, nearly all in halides, and a like calculation of neutral oxygen vacancies was 0.8 eV off."}}, "run_times": {"this_property": ["Our DFT code, r²SCAN single point (10 atoms, 105 k-points): 3 s on 4 vCPUs (Intel Xeon 6975P-C).", "Our DFT code, HSE06 single point with band energies (10 atoms, 150 k-points, bands at 4 k-points): 66 s on 16 vCPUs (AMD EPYC).", "Our DFT code, r²SCAN single point with band energies (10 atoms, 150 k-points, bands at 4 k-points): 8 s on 4 vCPUs (AMD EPYC).", "Our DFT code, r²SCAN DFPT permittivity and Born charges with their ground state (10 atoms, 105 k-points): 1.8 min on 16 vCPUs (AMD EPYC).", "Our DFT code, r²SCAN DFPT Γ-point phonons with their ground state (10 atoms, 105 k-points): 8.4 min on 16 vCPUs (AMD EPYC).", "pydefect, finite-size charge corrections, 10 runs: 2 to 3 s each on 4 vCPUs, summing to 27 s.", "Its runs, timed or not, include those on the perfect crystal, and any on an element, but not those behind its hull of competing phases."]}}